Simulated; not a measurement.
{"formula": "SeS", "space_group": "C2", "property": "phonon spectrum", "method": {"name": "harmonic phonons by finite displacements in r²SCAN+rVV10", "program": "Our DFT code for the forces and phonopy 4.13 for the interpolation, with our own scripts for the force constants and sums", "known_error": "In our tests of r²SCAN, 11 of 136 crystals with a measured structure had an imaginary mode, and in 7 crystals whose lowest mode was at 20i to 73i cm⁻¹, VASP's lay within 9 cm⁻¹ of it."}, "notes": ["The force constants are from frozen waves at 9 distinct wavevectors, on a superlattice that is at least 10 Å across.", "The LO–TO splitting is from Born charges and ε∞ found by perturbation theory in our DFT code with r²SCAN.", "The optical frequencies at Γ are without the shift of the longitudinal modes.", "The zone's boundary is listed only where a wave doubles the cell.", "The dispersion's lines are in the reciprocal axes of the conventional cell, and run from Γ up to the wave that doubles the primitive cell. A point with * is interpolated, which is least sure for the lowest branches, and can make a real mode imaginary. At ζ = 0 the longitudinal modes have their shift for that direction.", "A negative frequency is an imaginary one.", "Wavevectors q are in the reciprocal axes of the conventional cell. After ≡ comes the shortest equivalent one.", "The remaining notes are on the crystal's structure and ground state.", "The gap in r²SCAN+rVV10 is typically 20 to 30% too narrow, by our tests."], "caution": "Some of these results are doubtful; see the notes after them.", "structure": {"cell": {"a": 5.407, "b": 8.288, "c": 4.858, "beta": 94.71}, "sites": [["Se", "4c", 0.1917, 0, 0.4232], ["S", "4c", 0.171, 0.7974, 0.0883]], "relaxed_in": "r²SCAN+rVV10", "starting_structure": "a calculated one from the Alexandria database"}, "values": {"has_imaginary_modes": true, "most_imaginary_frequency_cm-1": -32, "most_imaginary_at": "q = (1, 0, 0) ≡ (0, 1, 0)", "highest_frequency_cm-1": 548, "optical_frequencies_at_gamma_cm-1": [64, 99, 140, 195, 211, 244, 297, 298, 539], "highest_longitudinal_frequency_at_gamma_cm-1": 543, "frequencies_at_zone_boundary_cm-1": {"q = (1, 0, 0) ≡ (0, 1, 0)": [-32, 33, 50, 65, 102, 143, 185, 206, 241, 298, 304, 547], "q = (1, 0, 1/2) ≡ (0, 1, 1/2)": [23, 38, 51, 52, 91, 113, 213, 215, 271, 293, 299, 539], "q = (0, 0, 1/2)": [29, 29, 56, 68, 97, 118, 204, 206, 267, 296, 301, 548], "q = (1/2, 1/2, 0)": [30, 41, 55, 65, 93, 148, 184, 218, 242, 302, 306, 541], "q = (1/2, 1/2, 1/2)": [38, 44, 56, 74, 97, 116, 210, 214, 270, 295, 304, 542]}, "dispersion_cm-1": {"(ζ, 0, 0)": {"ζ = 0": [0, 0, 0, 64, 99, 140, 195, 211, 244, 297, 298, 539], "ζ = 1/4*": [12, 21, 44, 66, 95, 143, 191, 215, 243, 299, 302, 539], "ζ = 1/2*": [29, 35, 61, 66, 92, 147, 185, 218, 242, 303, 305, 541], "ζ = 3/4*": [11, 46, 52, 62, 98, 146, 184, 212, 241, 301, 305, 545], "ζ = 1": [-32, 33, 50, 65, 102, 143, 185, 206, 241, 298, 304, 547]}, "(0, ζ, 0)": {"ζ = 0": [0, 0, 0, 64, 99, 140, 197, 211, 244, 298, 298, 543], "ζ = 1/4*": [6, 20, 24, 58, 100, 141, 195, 210, 244, 298, 299, 543], "ζ = 1/2*": [12, 36, 42, 45, 101, 142, 191, 209, 243, 298, 301, 545], "ζ = 3/4*": [-21, 32, 46, 60, 102, 143, 187, 207, 242, 298, 303, 546], "ζ = 1": [-32, 33, 50, 65, 102, 143, 185, 206, 241, 298, 304, 547]}, "(0, 0, ζ)": {"ζ = 0": [0, 0, 0, 64, 99, 141, 195, 211, 244, 297, 298, 539], "ζ = 1/24*": [-4, 7, 9, 64, 99, 140, 195, 210, 245, 297, 298, 539], "ζ = 1/8*": [2, 18, 23, 62, 100, 138, 196, 207, 250, 296, 299, 540], "ζ = 1/4*": [12, 34, 36, 62, 98, 132, 198, 205, 259, 296, 300, 544], "ζ = 3/8*": [21, 35, 48, 69, 95, 123, 202, 206, 265, 296, 301, 547], "ζ = 1/2": [29, 29, 56, 68, 97, 118, 204, 206, 267, 296, 301, 548]}}, "density_of_states": {"bin_width_cm-1": 40, "percent_of_modes": [13, 20, 10, 7, 5, 12, 8, 17, 0, 0, 0, 0, 0, 8], "percent_imaginary": 0.3}, "mean_frequency_cm-1": null, "zero_point_energy_meV_per_atom": null, "vibrational_entropy_J_per_K_mol_atoms": null, "isochoric_heat_capacity_J_per_K_mol_atoms": null}, "ground_state": {"method": "r²SCAN+rVV10", "program": "our DFT code", "energy_above_hull_meV_per_atom": 46, "magnetic_order": "none"}, "notes_on_the_results": {"notes": ["There are imaginary modes at 1 of the 9 wavevectors that were calculated. The lowest calculated mode is 32i cm⁻¹ at the zone-boundary point q = (1, 0, 0) ≡ (0, 1, 0). It has 62% of its kinetic energy on Se and 38% on S. S moves furthest. So the crystal would distort at 0 K, unless zero-point motion prevents it. Heat can make such a structure stable, which harmonic phonons can't show.", "The sums over the modes don't count as values, since they need every mode to be real. With every imaginary mode, which is 0.3% of all, taken as a real one of the same size, the sums over the zone give a mean frequency of 185 cm⁻¹, a zero-point energy of 34.3 meV per atom, and at 298 K an entropy of 38.2 and a heat capacity of 22.7 J/(K·mol of atoms). The lowest gap in the spectrum runs from 74 to 84 cm⁻¹."]}, "run_times": {"this_property": ["Our DFT code, r²SCAN+rVV10 single point, 13 runs (4 atoms, 256 k-points): 12 to 17 s each on 4 vCPUs (AMD EPYC), summing to 3.0 min.", "Our DFT code, r²SCAN+rVV10 single point, 66 runs: from 8 s (8 atoms, 128 k-points) to 16 s (16 atoms, 64 k-points) on 16 vCPUs (AMD EPYC), summing to 12 min.", "Our DFT code, r²SCAN DFPT permittivity and Born charges with their ground state (4 atoms, 150 k-points, further k-points of its own for the field's response): 18 s on 16 vCPUs (AMD EPYC).", "phonopy, phonon spectrum and thermal properties from given force constants (4 atoms): 1 s on 4 vCPUs (Intel Xeon).", "phonopy, phonon density of states from given force constants (4 atoms): 1 s on 4 vCPUs (Intel Xeon).", "phonopy, phonon dispersion from given force constants (4 atoms): 1 s on 4 vCPUs (Intel Xeon).", "Together these used 3.4 vCPU-hours."]}}